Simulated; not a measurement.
{"formula": "Na4PdP2S8", "space_group": "P-1", "property": "effective masses", "method": {"name": "r²SCAN without spin–orbit coupling or phonons, as the bare bands' conductivity masses, averaged over each edge's carriers at 300 K", "program": "The DFT code and BoltzTraP2 26.3.1"}, "notes": ["A carrier's mass is the harmonic mean over directions.", "The distance to the next band is the least at one k-point, among the states within 0.1 eV of the edge.", "Coordinates of k are in the reciprocal axes of the conventional cell.", "The remaining notes are on the crystal's structure and ground state.", "The gap in r²SCAN is typically 20 to 30% too narrow, by our tests."], "caution": "Some of these results are doubtful; see the notes after them.", "structure": {"cell": {"a": 5.997, "b": 6.96, "c": 8.129, "alpha": 89.21, "beta": 87.77, "gamma": 88.42}, "sites": [["Na", "2i", 0.2514, 0.8288, 0.5532], ["Na", "2i", 0.2602, 0.398, 0.1379], ["Pd", "1a", 0, 0, 0], ["P", "2i", 0.1848, 0.2807, 0.7247], ["S", "2i", 0.1406, 0.7952, 0.2087], ["S", "2i", 0.2449, 0.5475, 0.8061], ["S", "2i", 0.2539, 0.2372, 0.4832], ["S", "2i", 0.3412, 0.0728, 0.8686]], "relaxed_in": "r²SCAN", "starting_structure": "a calculated one from the Open Quantum Materials Database"}, "values": {"electron_mass_mₑ": 3.3, "electron_masses_by_direction_mₑ": {"at 16° from the normal to the bc plane": 1.5, "at 16° from c": 4.8, "at 3° from b": 28}, "electron_density_of_states_mass_mₑ": 5.2, "effective_density_of_conduction_states_at_300_K_per_cm3": 2.9e+20, "conduction_bottom_at": "near k = (0.5, 0.12, −0.05)", "distance_to_the_next_conduction_band_eV": 1.27, "hole_mass_mₑ": 2.1, "hole_masses_by_direction_mₑ": {"along [011]": 1.4, "at 15° from [11−1]": 1.6, "at 16° from a": 9.1}, "hole_density_of_states_mass_mₑ": 4.0, "effective_density_of_valence_states_at_300_K_per_cm3": 2e+20, "valence_top_at": "near k = (0.28, −0.02, 0.08)", "distance_to_the_next_valence_band_eV": 0.04}, "ground_state": {"method": "r²SCAN", "program": "dft", "energy_above_hull_meV_per_atom": 0, "magnetic_order": "none"}, "notes_on_the_results": {"on_the_method": {"known_error": "We have no test on bands as narrow as its electrons', whose masses depend strongly on the functional, and whose real carriers often hop as small polarons, while in our tests the holes' masses of nine semiconductors were 13% off HSE06's."}}, "run_times": {"this_property": ["r²SCAN single point with band energies, 5 runs (15 atoms, 32 k-points): from 10 s (bands at 74 k-points) to 16 s (bands at 320 k-points) on 16 vCPUs (AMD EPYC), summing to 69 s.", "r²SCAN single point with band energies (15 atoms, 32 k-points, bands at 2 k-points): 15 s on 4 vCPUs (Intel Xeon).", "BoltzTraP2, band interpolation and Boltzmann transport (15 atoms, 4 bands, 591 irreducible k-points): 6 s on 4 vCPUs (AMD EPYC).", "Together these used 20 vCPU-minutes."]}}